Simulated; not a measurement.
{"formula": "Ba4Bi3MnO12", "space_group": "Im-3m", "property": "magnetic moments under pressure", "method": {"name": "r²SCAN, from cells of slightly less and more volume with the shape and atoms relaxed, at 0 K", "program": "dft", "known_error": "In our tests of r²SCAN on three strongly magnetic metals, the net moment's fall with pressure was within 12% of the measured one in two of them, but three times too small in YFe₂, and in 29 crystals whose d ln m/d ln V was 1 or more, another meta-GGA found no magnetic order in half, and typically differed by a factor of two in the rest."}, "notes": ["The values leave out spin–orbit coupling.", "The remaining notes are on the crystal's structure and ground state.", "Without a U, r²SCAN can turn an insulating oxide or halide with moments into a metal.", "r²SCAN can give a metal moments that are too large, or that the real one lacks, and can choose the wrong order."], "values": {"log_moment_slope_with_log_volume": 0.27, "hydrostatic_bulk_modulus_GPa": 131}, "structure": {"cell": {"a": 8.495}, "sites": [["Ba", "8c", 0.25, 0.25, 0.25], ["Bi", "6b", 0, 0.5, 0.5], ["Mn", "2a", 0, 0, 0], ["O", "12d", 0.25, 0, 0.5], ["O", "12e", 0.2363, 0, 0]], "relaxed_in": "r²SCAN", "starting_structure": "a calculated one from the Alexandria database"}, "ground_state": {"method": "r²SCAN", "program": "dft", "energy_above_hull_meV_per_atom": 70, "magnetic_order": "antiferromagnetic"}, "notes_on_the_results": {"notes": ["With 2% less and more volume (steps of 0.02 in ln V), and the shape and atoms relaxed, in the same magnetic order, the pressure changes by +2.75 and −2.50 GPa, which is a bulk modulus of 131 GPa.", "The integral of the spin density's size, which is 0.21 μB per atom, changes by −0.48% when squeezed and by +0.59% when stretched, so d ln m/d ln V is 0.27."]}, "run_times": {"this_property": ["r²SCAN relaxation in a fixed cell, 3 runs (40 atoms, 128 k-points, spin-polarised, 3 steps): 19 to 80 s each on 16 vCPUs, summing to 2.0 min."]}}